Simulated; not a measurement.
{"material": "amorphous Ge₄₀Ga₁₁Se₄₉", "nominal_atomic_percent": {"Ga": 11.0, "Ge": 40.0, "Se": 49.0}, "how_its_cells_were_made": "A learned potential (a NEP) cooled 6 melts of about 100 atoms (starting temperature 1200 K) at 0.7 K/ps, under 0.3 GPa, and another, PET-MAD, annealed them. VASP, in r²SCAN+rVV10 without spin, then relaxed each glass's atoms and volume at 0 K. The melts were cooled under a load, which was chosen to bring six trial glasses near their measured densities. So fast a quench leaves more disorder than a real glass has, and the composition may really crystallise or unmix.", "cell": "Number 6 of 6. One cell's values scatter about the glass's.", "atoms_in_the_cell": {"Ga": 12, "Ge": 41, "Se": 50}, "structure": {"method": "A learned potential's quench, last relaxed in r²SCAN+rVV10 by our DFT code.", "cubic_cell_side_angstrom": 13.883, "positions_angstrom": {"Ga": [[0.48, 6.67, 12.47], [6.42, 12.5, 0.6], [9.61, 1.64, 9.92], [13.15, 0.26, 9.2], [12.61, 2.42, 6.58], [12.49, 0.72, 1.14], [8.58, 1.94, 0.55], [0.08, 5.56, 5.41], [3.82, 9.52, 2.98], [7.67, 7.55, 12.83], [8.79, 9.84, 2.15], [8.72, 2.85, 6.54]], "Ge": [[9.99, 10.31, 6.04], [4.83, 4.78, 13.06], [5.49, 9.55, 6.06], [9.23, 13.25, 3.16], [12.71, 6.43, 2.2], [2.1, 3.24, 10.03], [6.08, 12.42, 11.98], [10.95, 5.61, 7.55], [8.8, 7.79, 5.16], [4.43, 4.01, 10.51], [11.11, 7.39, 10.79], [1.1, 2.39, 12.26], [5.35, 2.21, 13.32], [6.55, 9.71, 9.81], [0.63, 7.69, 9.0], [0.05, 11.08, 11.64], [0.85, 9.46, 1.41], [13.66, 4.36, 1.06], [3.16, 0.26, 10.69], [4.11, 6.87, 11.49], [9.73, 13.64, 8.35], [12.52, 3.96, 8.43], [8.53, 12.27, 6.69], [0.72, 3.03, 2.9], [0.21, 9.56, 3.86], [1.56, 9.04, 6.91], [8.12, 4.32, 0.71], [3.42, 6.24, 2.24], [4.61, 2.27, 6.22], [6.52, 0.92, 11.57], [2.35, 2.48, 7.65], [6.04, 2.27, 9.58], [12.26, 10.97, 2.73], [3.3, 11.64, 8.22], [5.21, 12.23, 4.75], [7.91, 6.61, 2.9], [0.66, 5.16, 9.16], [3.28, 1.0, 2.71], [12.46, 12.21, 0.57], [7.4, 13.57, 4.85], [8.42, 9.08, 8.11]], "Se": [[0.49, 0.68, 2.8], [9.63, 4.89, 5.72], [2.3, 10.79, 4.36], [3.84, 9.21, 8.02], [12.22, 2.8, 13.84], [4.68, 7.55, 3.99], [7.12, 8.33, 1.25], [13.16, 8.0, 0.22], [0.45, 0.8, 7.12], [3.91, 11.76, 11.11], [1.06, 6.64, 3.46], [1.9, 8.16, 11.18], [6.55, 11.29, 7.69], [6.95, 7.53, 6.82], [6.4, 0.99, 1.4], [0.69, 13.65, 11.1], [1.71, 4.82, 13.48], [12.53, 8.95, 9.76], [8.87, 11.99, 1.04], [0.97, 11.62, 0.24], [3.59, 0.27, 5.07], [11.63, 11.67, 12.32], [12.39, 5.54, 11.57], [4.82, 6.06, 9.32], [7.94, 10.15, 4.41], [6.42, 4.76, 2.32], [12.47, 7.13, 6.46], [5.5, 0.69, 7.95], [3.18, 1.06, 13.16], [4.86, 11.72, 2.29], [11.98, 2.3, 10.15], [3.02, 8.61, 0.87], [5.66, 8.7, 12.1], [8.19, 3.37, 8.95], [11.66, 12.35, 8.73], [2.95, 3.4, 3.52], [7.37, 5.16, 12.42], [0.93, 11.08, 8.13], [9.8, 5.66, 1.6], [9.49, 6.7, 9.13], [10.49, 1.18, 6.41], [8.89, 0.87, 12.18], [10.91, 8.97, 2.6], [10.2, 1.38, 2.26], [7.94, 11.27, 11.12], [7.19, 2.1, 4.86], [11.23, 12.51, 4.22], [1.85, 4.9, 6.93], [12.78, 3.64, 4.45], [9.8, 8.53, 12.38]]}}, "density": {"method": "The volume that VASP's r²SCAN+rVV10 gave after the learned potential's quench.", "known_error": "It was about 4% under the measured density in 32 chalcogenide glasses and films.", "g_per_cm3": 4.82}, "thermal_conductivity": {"method": "Calculated by the harmonic theory of Allen and Feldman, in r²SCAN+rVV10 without spin, by our plane-wave PAW DFT code. That relaxed the cell's atoms again at its volume, to 0.003 eV/Å, and found its force constants by perturbation theory, at 420 eV and Γ. They were interpolated to 4×4×4 wavevectors, with the long-ranged forces of the Born charges. A mode's diffusivity sums its couplings to the others by the heat flux, and we gave that sum's delta function a Gaussian's standard deviation of 0.42 meV, which is four spacings of the lower half of the modes. The modes have Bose–Einstein statistics, and the structure is frozen at every temperature. Anharmonicity, the long free paths of sound waves, any electrons' heat and a film's interfaces are left out.", "known_error": "It usually reads low, and it failed its check on changes. For about 35 chalcogenide glasses and films at room temperature, it gave a median of about 0.75 of the measured value, and 0.6 to 1.15 for eight in ten. Most bulk selenides read about 0.7, as did Ge₂Sb₂Te₅, the best-measured film, while one laboratory's films and two Te-rich glasses mostly read high. It followed the changes among bulk Ge–Ga–Se glasses, but among like tellurides it did worse than assuming none. Other temperatures are unchecked, and many such glasses soften or crystallise below 600 K.", "at_300_k_w_per_m_k": 0.213, "along_x_y_and_z_at_300_k_w_per_m_k": [0.208, 0.22, 0.21], "by_temperature_w_per_m_k": {"100 K": 0.185, "150 K": 0.201, "200 K": 0.207, "250 K": 0.211, "300 K": 0.213, "400 K": 0.215, "500 K": 0.216, "600 K": 0.216}}, "dielectric_response": {"method": "Perturbation theory in r²SCAN+rVV10 by our DFT code, on one shifted k-point, with the ions' part from the harmonic modes at Γ. One soft mode can dominate that part in a cell.", "known_error": "These weren't checked against measurements, and defect levels in a quenched cell's gap can inflate them. In 99 chalcogenide cells the electronic constant was a median 6% above that of a method in VASP, and the static one 9%. In this cell, the program warned that the k-points may be too few for this response.", "electronic_dielectric_constant": 11.4, "static_dielectric_constant": 21.5, "mean_born_charges_e": {"Ga": 2.6, "Ge": 1.76, "Se": -2.06}}, "run_times": ["r²SCAN+rVV10 relaxation, perturbation theory with a field and Allen–Feldman sums in our DFT code (103 atoms): 4,289 s on 16 vCPUs (AMD EPYC)."]}